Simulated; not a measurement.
{"formula": "Rb3ScNp2O9", "space_group": "P-3m1", "property": "refractive index and optical absorption", "method": {"name": "r²SCAN by independent particles, moved to HSE06's gap, without excitons, local fields, phonons or spin–orbit coupling", "program": "dft", "known_error": "We have no test on magnets, and in our tests on 54 other crystals with direct gaps over 1.2 eV, it missed the refractive index measured below the gap by 3% on average."}, "notes": ["In a magnet one shift for all transitions is crude, and those within an ion's own shell, which colour many such crystals, are missing. With Np, spin–orbit coupling could lower the edge by anything from almost nothing to about 1.2 eV, and no value from this spectrum is corrected for that. If p, d or f levels of Np form a band edge, spin–orbit coupling mixes them, which can brighten a weak or forbidden transition, though not one that parity forbids. r²SCAN misplaces the f levels of Np, so the transitions from or to them are unreliable.", "Spin–orbit coupling, which is left out, splits a partly filled f shell, and may change the gap and this spectrum markedly.", "The onsets share the error of HSE06's gap. We have no test on such magnets, and in our tests on four magnetic dioxides of actinides HSE06 missed the measured gap by 0.3 eV on average.", "The remaining notes are on the crystal's structure and ground state.", "A partly filled 5f shell has several states in r²SCAN, and a calculation can end in one that is up to 0.1 eV per atom above the lowest, with another gap and another ranking of the magnetic orders.", "The ground state's moments on neptunium are the spins alone, without the orbital moments that spin–orbit coupling brings. The real moments on neptunium, and their order, may be quite different, or they may vanish.", "r²SCAN puts the filled 5f levels of neptunium too high and the empty ones too low, so the real gap may be much wider than r²SCAN's, as it was by 1.5 to 2 eV in our tests of three dioxides.", "With spin–orbit coupling a gap in r²SCAN is usually too narrow, so it needn't be nearer the real one than the gap without.", "r²SCAN can choose the wrong magnetic order, or give one to a crystal that really has none."], "structure": {"cell": {"a": 5.958, "c": 7.305}, "sites": [["Rb", "1a", 0, 0, 0], ["Rb", "2d", "1/3", "2/3", 0.3366], ["Sc", "1b", 0, 0, 0.5], ["Np", "2d", "1/3", "2/3", 0.8256], ["O", "3e", 0.5, 0, 0], ["O", "6i", 0.1707, 0.8293, 0.6704]], "relaxed_in": "r²SCAN", "starting_structure": "a calculated one from the Alexandria database"}, "values": {"refractive_index_at_long_wavelengths": 2.15, "electronic_permittivity": 4.63, "refractive_index_at_589_nm": 2.24, "refractive_index_at_589_nm_by_polarisation": {"across c": 2.24, "along c": 2.25}, "birefringence_at_long_wavelengths": 0.013, "birefringence_at_589_nm": 0.018, "abbe_number": 16, "onset_of_direct_absorption_at_1_per_μm_eV": 3.83, "onset_above_band_gap_eV": 0.47, "onset_of_direct_absorption_at_10_per_μm_eV": 3.92, "direct_absorption_at_589_nm_per_μm": 0, "efficiency_of_an_ideal_solar_cell_0.5_μm_thick_by_direct_absorption_percent": 0.2}, "ground_state": {"method": "r²SCAN", "program": "dft", "energy_above_hull_meV_per_atom": 43, "magnetic_order": "antiferromagnetic"}, "notes_on_the_results": {"notes": ["Every transition is moved up by 1.46 eV, which makes the least direct gap 3.45 eV, as in HSE06. The band gap in HSE06 is 3.36 eV, and without phonons nothing is absorbed between the two.", "The transition across r²SCAN's least direct gap, at Γ, is forbidden or nearly so: its Kane energy 2|p|²/m is under 0.01 eV. No transition at that point up to 3.0 eV higher has a mean Kane energy of 1 eV.", "Direct absorption that is under 1 per μm, but can still matter in a thick piece, begins at the least direct gap of 3.45 eV.", "The polarisations' onsets lie close together: their spread, from where one reaches 1 per μm to where all do, is 0.05 eV.", "Up to 10 eV, the mean ε₂, smoothed by 0.1 eV, has peaks of 5.6 at 4.5 eV, 4.4 at 6.4 eV, 4.8 at 7.8 eV and 1.7 at 9.5 eV."]}, "run_times": {"this_property": ["HSE06 single point with band energies, 2 runs (15 atoms, 36 k-points, bands at 3 k-points, spin-polarised): 2.5 to 3.0 min each on 16 vCPUs (Intel Xeon).", "PBEsol+U single point, 2 runs (15 atoms, 18 k-points, spin-polarised): 24 s each on 4 vCPUs (Intel Xeon).", "PBEsol+U search for the lowest filling of the orbitals (15 atoms, 18 k-points, spin-polarised, light settings): 66 s on 4 vCPUs (Intel Xeon).", "r²SCAN single point with independent-particle optics, 2 runs (15 atoms, 240 k-points, spin-polarised): 53 s (1 k-point for the optics, 52 empty bands) and 4.8 min (77 empty bands, k·p interpolation between the k-points) on 16 vCPUs (Intel Xeon).", "Together these used 3.1 vCPU-hours."]}}